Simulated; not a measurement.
{"formula": "NiRhZnSn", "space_group": "F-43m", "property": "Bader charges", "method": {"name": "r²SCAN, with Bader's analysis of the density", "program": "our DFT code", "known_error": "In our tests on over 100 crystals, our DFT code's and VASP's mean charges of an element differed by 0.01 e in the median, and by about 0.3 e at most, in perchlorates, where our DFT code's match a calculation with all the electrons."}, "notes": ["A Bader charge is not an oxidation state: in a salt it's usually smaller, and in an alloy it also counts how the atoms share the space.", "Our own script averages the atoms' charges, and gives any maximum of the density on a bond between two like atoms of a non-metal or metalloid to those atoms.", "Electrons between the atoms, as in an electride, count as an atom's unless the density has a maximum there.", "The values leave out spin–orbit coupling."], "structure": {"cell": {"a": 6.121}, "sites": [["Ni", "4a", 0, 0, 0], ["Rh", "4b", 0.5, 0.5, 0.5], ["Zn", "4c", 0.25, 0.25, 0.25], ["Sn", "4d", 0.75, 0.75, 0.75]], "relaxed_in": "r²SCAN", "starting_structure": "a calculated one from the Open Quantum Materials Database"}, "values": {"mean_charges_e": {"Ni": -0.18, "Rh": -0.81, "Zn": 0.42, "Sn": 0.57}, "mean_basin_volumes_Å3": {"Ni": 12.7, "Rh": 17.4, "Zn": 11.5, "Sn": 15.8}}, "ground_state": {"method": "r²SCAN", "program": "our DFT code", "energy_above_hull_meV_per_atom": 95, "magnetic_order": "none"}, "run_times": {"this_property": ["Our DFT code, r²SCAN single point with Bader charges (4 atoms, 15×15×15 k-mesh): 9 s on 4 vCPUs (AMD EPYC)."]}}